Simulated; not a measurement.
{"kind": "a ferroelectric domain wall in a random alloy", "material": "Li₀.₈₄₁Na₀.₁₅₉NbO₃", "phase": "the lithium niobate structure (R3c, on hexagonal axes), whose non-polar parent is R-3c", "condition": "on its own relaxed lattice", "wall": "180° wall on (11-20), the Y wall", "method": "Plane-wave PAW DFT at 0 K, with no applied field and no zero-point energy, in our DFT code, whose builds are named with the runs below. The main method is r²SCAN+rVV10, on whose forces the structures were relaxed. The periodic cell has 220 sites and two walls, and is 29 Å long. It holds one random arrangement (number 1), with the guests spread evenly over the planes, and its lattice is the single domain's, relaxed in the host's shape. The wall's energy is the mean of four walls, from two cells in which the domains have changed places, so that the alloy's local preference for either domain cancels. One wall was then put at four places, 2.6 Å apart, which climbing elastic bands join. The learned potential PET-MAD proposed starts and steps. It relaxed 6 shaken copies of each single domain, 11 of each place of the wall and several starting paths for each band, and DFT tried the lowest. A copy of a single domain in which a row had reversed wasn't counted, though in a rich alloy one can be lower. The values in r²SCAN, PBEsol, LDA and HSE06 are single points on the main method's structures, stretched as each one's lattice of the pure host is, which tend to agree better than separate relaxations would. In a rich alloy the pure host's stretch leaves the other methods under stress. VASP 6.6.1 repeated the main method's points, with its own PAW potentials at 600 eV. Our DFT code's energies are on a shifted 2×2×1 k-mesh, at a cutoff of 540 eV (510 in HSE06). Its search for lower electronic states was on for each of those points, which were closed shells, without spin.", "numerical_checks": "One arrangement in a small cell is only a sample. Along one series of AlScN the wall's energy strayed from a smooth trend by up to about 20%. Barriers hold only for the cell that is named, since in AlN eight lone defects' effects on one changed by 100% of their mean size, on average, in a cell of twice the area.", "series": ["The 180° wall on (11-20), the Y wall, in LiNbO₃ alloyed with Na, in arrangement 1, changing the share of its Li that is replaced", "The 180° wall on (11-20), the Y wall, in LiNbO₃ with about 17% of its Li replaced, in arrangement 1, changing the guests"], "lab_check": "No measured barrier or binding energy was found, nor any directly measured wall energy, so those are unchecked. The main method met all three marks on walls' structure, which were set beforehand. Across LiNbO₃'s Y wall Nb's shift changes by 55.5 pm, against an imaged 55 (1% more), and goes from −90% to +90% in 4.8 Å, against 2.6 to 5.2 (arXiv:1807.06525). The Y wall is 11% lower than the X wall, and is the one that real domains favour (as quoted in arXiv:1611.02059).", "wall_energy_mJ_per_m2": {"r²SCAN+rVV10": 161, "r²SCAN": 163, "PBEsol": 130, "LDA": 111, "HSE06": 165, "r²SCAN+rVV10 in VASP": 163}, "mean_barrier_of_the_three_steps_in_both_directions_mJ_per_m2": {"r²SCAN+rVV10": 32, "r²SCAN": 31, "PBEsol": 26, "LDA": 28, "HSE06": 30, "r²SCAN+rVV10 in VASP": 33}, "agreement": "The methods agree on the sign of the wall's energy, and span 33% of the largest value. The methods agree on the sign of the mean barrier to one step of the wall, and span 19% of the largest value.", "frame": "The wall lies in the xy plane, with the domain A above it and B below, and a step moves it upwards, so that B grows. From the non-polar parent, A's cations are shifted against its anions towards +x, and B's towards −x, and at a 90° wall both towards +z as well. A row is a line of atoms along x.", "steps": [{"band": 1, "cations_in_the_rows_that_reverse": {"Li": 3, "Nb": 4, "Na": 1}, "barrier_upwards_and_downwards_eV": {"r²SCAN+rVV10": [0.147, 0.188], "r²SCAN": [0.146, 0.184], "PBEsol": [0.114, 0.157], "LDA": [0.119, 0.173], "HSE06": [0.138, 0.175], "r²SCAN+rVV10 in VASP": [0.155, 0.195]}}, {"band": 2, "cations_in_the_rows_that_reverse": {"Li": 3, "Na": 1, "Nb": 4}, "barrier_upwards_and_downwards_eV": {"r²SCAN+rVV10": [0.158, 0.126], "r²SCAN": [0.155, 0.122], "PBEsol": [0.123, 0.087], "LDA": [0.126, 0.103], "HSE06": [0.147, 0.107], "r²SCAN+rVV10 in VASP": [0.166, 0.135]}}, {"band": 3, "cations_in_the_rows_that_reverse": {"Li": 4, "Nb": 4}, "barrier_upwards_and_downwards_eV": {"r²SCAN+rVV10": [0.183, 0.195], "r²SCAN": [0.176, 0.193], "PBEsol": [0.156, 0.171], "LDA": [0.155, 0.161], "HSE06": [0.168, 0.192], "r²SCAN+rVV10 in VASP": [0.187, 0.199]}}], "in_r²SCAN+rVV10": {"lattice_Å": {"a": 5.185, "c": 13.83}, "shift_between_the_domains_as_a_share_of_the_pure_host's": 0.957, "wall's_area_in_the_cell_Å2": 82.8, "pure_host's_wall_energy_mJ_per_m2": 174, "bonds_and_charges": {"about": "An ion's neighbours are the counter-ions within 1.27 times the mean of its three shortest bonds.", "in_a_single_domain": {"O": {"least_and_most_Bader_charge": [-1.27, -1.23]}, "Li": {"ions_by_number_of_neighbours": {"6": 37}, "shortest_mean_longest_bond_Å": [2.035, 2.158, 2.36], "least_and_most_Bader_charge": [0.91, 0.91]}, "Nb": {"ions_by_number_of_neighbours": {"6": 44}, "shortest_mean_longest_bond_Å": [1.867, 2.004, 2.168], "least_and_most_Bader_charge": [2.86, 2.88]}, "Na": {"ions_by_number_of_neighbours": {"6": 7}, "shortest_mean_longest_bond_Å": [2.168, 2.288, 2.434], "least_and_most_Bader_charge": [0.87, 0.87]}}, "within_2.9_Å_of_the_walls": {"O": {"least_and_most_Bader_charge": [-1.32, -1.22]}, "Li": {"ions_by_number_of_neighbours": {"6": 13}, "shortest_mean_longest_bond_Å": [2.004, 2.174, 2.563], "least_and_most_Bader_charge": [0.91, 0.91]}, "Nb": {"ions_by_number_of_neighbours": {"6": 16}, "shortest_mean_longest_bond_Å": [1.866, 1.993, 2.134], "least_and_most_Bader_charge": [2.89, 2.9]}, "Na": {"ions_by_number_of_neighbours": {"6": 3}, "shortest_mean_longest_bond_Å": [2.162, 2.328, 2.638], "least_and_most_Bader_charge": [0.87, 0.87]}}}}, "gap_on_the_k-mesh,_which_misses_Γ,_in_a_single_domain_and_with_the_walls_eV": {"r²SCAN+rVV10": [3.96, 3.51], "HSE06": [4.96, 4.51]}, "structure_in_r²SCAN+rVV10": {"about": "The atoms within 2.9 Å of the plane where the domains were joined, in Å.", "cell": [[9.22, 2.993, 0.0], [-9.22, 5.987, 0.0], [4.576, 1.484, 28.468]], "atoms": ["O -1.121 5.612 -2.735", "O 7.981 3.269 -2.880", "O 3.398 2.689 -2.866", "O -3.478 7.097 -2.445", "O 1.005 7.618 -2.278", "O 1.146 4.224 -2.335", "O 5.634 4.762 -2.358", "O -3.585 4.372 -1.915", "O 1.077 1.364 -1.954", "Li -6.508 5.953 -1.304", "Li 0.466 5.897 -1.380", "Nb -0.293 -0.081 -1.249", "Nb -2.569 5.841 -1.343", "Li -1.984 2.896 -1.320", "Na 5.244 2.895 -1.288", "Nb -4.957 2.901 -1.276", "Nb 2.026 2.858 -1.312", "O -1.279 7.405 -0.676", "O 3.319 4.392 -0.668", "O -1.419 4.592 -0.235", "O -5.957 4.268 -0.328", "O 3.224 1.642 -0.265", "O -1.364 1.243 -0.297", "O -8.236 5.729 0.288", "O -3.658 6.280 0.232", "O -3.657 2.568 0.208", "O 0.939 3.106 0.310", "O 0.840 5.958 0.656", "O 5.435 2.995 0.878", "Li -0.849 7.383 1.331", "Na -3.276 4.419 1.302", "Nb 4.488 1.453 1.334", "Nb 2.196 7.448 1.325", "Li 3.838 4.392 1.331", "Li 1.525 1.426 1.290", "Nb -0.098 4.436 1.258", "Nb 6.840 4.449 1.349", "O -6.050 5.939 1.977", "O -1.455 2.959 1.982", "O 3.191 6.122 2.243", "O -1.447 5.725 2.284", "O 7.752 3.066 2.314", "O 3.102 2.696 2.228", "O 0.839 7.592 2.865", "O 5.478 4.672 2.897"]}, "run_times": ["r²SCAN+rVV10 relaxation of the unit cell in our DFT code, with starts or steps proposed by the learned potential PET-MAD, and its Berry phases (10 atoms): 77 s on 8 vCPUs (AMD EPYC).", "r²SCAN+rVV10 relaxations and elastic bands of a clean wall in our DFT code, with starts or steps proposed by the learned potential PET-MAD (110 atoms): 1,343 s on 8 vCPUs (AMD EPYC).", "r²SCAN+rVV10 single points in our DFT code, with a search for lower electronic states, 2 runs (110 to 220 atoms): 279 to 1,885 s each on 16 vCPUs (AMD EPYC, Intel Xeon).", "r²SCAN+rVV10 relaxations of the alloy's two single domains, in our DFT code, with starts or steps proposed by the learned potential PET-MAD (220 atoms): 765 s on 16 vCPUs (Intel Xeon).", "r²SCAN+rVV10 relaxations of the alloy with the wall at one place, in our DFT code, with starts or steps proposed by the learned potential PET-MAD, 5 runs (220 atoms): 240 to 333 s each on 16 vCPUs (AMD EPYC, Intel Xeon).", "r²SCAN+rVV10 elastic bands of one step of the wall, in our DFT code, with starts or steps proposed by the learned potential PET-MAD, 3 runs (220 atoms): 1,165 to 2,655 s each on 16 vCPUs (AMD EPYC, Intel Xeon).", "r²SCAN relaxation of the unit cell in our DFT code, with starts or steps proposed by the learned potential PET-MAD, and its Berry phases (10 atoms): 94 s on 8 vCPUs (AMD EPYC).", "r²SCAN single points in our DFT code, with a search for lower electronic states (220 atoms): 4,664 s on 16 vCPUs (Intel Xeon).", "PBEsol relaxation of the unit cell in our DFT code, with starts or steps proposed by the learned potential PET-MAD, and its Berry phases (10 atoms): 50 s on 8 vCPUs (AMD EPYC).", "PBEsol single points in our DFT code, with a search for lower electronic states (220 atoms): 400 s on 16 vCPUs (Intel Xeon).", "LDA relaxation of the unit cell in our DFT code, with starts or steps proposed by the learned potential PET-MAD, and its Berry phases (10 atoms): 43 s on 8 vCPUs (AMD EPYC).", "LDA single points in our DFT code, with a search for lower electronic states (220 atoms): 1,040 s on 16 vCPUs (Intel Xeon).", "HSE06 relaxation of the unit cell in our DFT code, with starts or steps proposed by the learned potential PET-MAD (10 atoms): 138 s on 8 vCPUs (AMD EPYC).", "HSE06 single points in our DFT code, with a search for lower electronic states (220 atoms): 185 s on one H100."]}